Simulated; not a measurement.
{"formula": "BaCa3Se4", "space_group": "P6_3/mmc", "property": "spin–orbit splittings at the band edges", "method": {"name": "r²SCAN with spin–orbit coupling", "program": "dft", "known_error": "In our tests on 11 semiconductors with no atom heavier than tellurium, r²SCAN's split-off energies were typically 5% under the measured ones (in Carrier and Wei, arXiv:cond-mat/0403409), while its gaps are usually too narrow, and its spin splittings have had only one test against measurement (Sakano et al., arXiv:1205.3005)."}, "notes": ["The bands, and so the gap, were made self-consistent with spin–orbit coupling, with no atom moved.", "The crystal has an inversion, which with time reversal keeps every level twofold, so no band's spins are split.", "The remaining notes are on the crystal's structure and ground state.", "The gap in r²SCAN+rVV10 is typically 20 to 30% too narrow, by our tests."], "structure": {"cell": {"a": 4.267, "c": 28.421}, "sites": [["Ba", "2c", "1/3", "2/3", 0.25], ["Ca", "2a", 0, 0, 0], ["Ca", "4f", "1/3", "2/3", 0.6181], ["Se", "4e", 0, 0, 0.1768], ["Se", "4f", "1/3", "2/3", 0.0591]], "relaxed_in": "r²SCAN+rVV10", "starting_structure": "a calculated one from the Alexandria database"}, "values": {"r²SCAN_gap_without_the_coupling_eV": 2.23, "r²SCAN_gap_with_the_coupling_eV": 2.16, "valence_top_at": "Γ", "conduction_bottom_at": "M", "valence_spin_splitting_meV": 0, "valence_spin_splitting_coefficient_α_eV_Å": 0, "conduction_spin_splitting_meV": 0, "conduction_spin_splitting_coefficient_α_eV_Å": 0}, "ground_state": {"method": "r²SCAN+rVV10", "program": "dft", "energy_above_hull_meV_per_atom": 37, "magnetic_order": "none"}, "notes_on_the_results": {"notes": ["Without the coupling, neither edge is a threefold level that lies clear of the other bands, so no split-off energy is given."]}, "run_times": {"this_property": ["r²SCAN single point, 2 runs (16 atoms): 11 s (27 k-points) and 31 s (162 k-points) on 4 vCPUs (AMD EPYC).", "r²SCAN single point with band energies (16 atoms, 27 k-points, bands at 33 k-points): 11 s on 16 vCPUs (AMD EPYC).", "r²SCAN single point with band energies (16 atoms, 27 k-points, bands at 8 k-points): 13 s on 4 vCPUs (AMD EPYC).", "r²SCAN+SOC single point with band energies (16 atoms, 27 k-points, with a search for the band edges over many further k-points): 28 s on 16 vCPUs (AMD EPYC).", "Together these used 14 vCPU-minutes."]}}